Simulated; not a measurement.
{"formula": "KEuCu2F8", "space_group": "I422", "property": "relaxed structure and formation energy", "method": {"name": "r²SCAN", "program": "dft", "known_error": "On oxides and halides in our tests, it missed measured formation enthalpies by 0.07 eV per atom and volumes by 1% on average. Its competing phases and elements may have used any of our builds. Put on one zero, their energies agreed within 0.13 meV per atom in nine of ten, but about one magnetic run in fifty ended in another state."}, "notes": ["A learned potential took the relaxation's first steps, and DFT finished it. No distortion of lower symmetry was looked for, except any that an order of spins or orbitals brings, so the crystal may be unstable against one.", "The hull is built from a list of measured and predicted phases of these elements, in the same method. Most of those were relaxed by a learned potential and then loosely by DFT, which in a few left the potential's cell as it was.", "In our tests the cohesive energies of 22 transition metals missed by 0.4 eV per atom on average, and a compound carries its elements' errors in proportion.", "The formation energy is relative to bcc K, distorted bcc Eu (antiferromagnetic in r²SCAN), fcc Cu and F₂ molecules.", "Our list of phases has no other structure of this formula, so none was compared.", "r²SCAN puts Eu's filled 4f levels too high, which narrows the gap of a compound of divalent Eu or closes it, and its volume can be 5% too small. It also binds trivalent Eu too weakly, by about 0.6 eV for each Eu atom beyond its usual error, in our test against measurement.", "Beside the open 4f shell of trivalent Ce, Eu or Yb, the gap in r²SCAN usually opens at the 4f levels, and was 4 to 8 times too narrow in our tests on five oxides.", "r²SCAN can choose the wrong magnetic order, or give one to a crystal that really has none."], "caution": "Some of these results are doubtful; see the notes after them.", "structure": {"cell": {"a": 5.669, "c": 10.39}, "sites": [["K", "2a", 0, 0, 0], ["Eu", "2b", 0, 0, 0.5], ["Cu", "4d", 0, 0.5, 0.25], ["F", "16k", 0.1475, 0.3091, 0.6252]], "relaxed_in": "r²SCAN", "before_relaxation": {"source": "a calculated one, made by putting other elements into a structure from the Materials Project or the Crystallography Open Database and relaxing it with the learned potential PET-OMat", "space_group": "I422", "cell": {"a": 5.8, "c": 10.558}, "sites": [["K", "2a", 0, 0, 0], ["Eu", "2b", 0, 0, 0.5], ["Cu", "4d", 0, 0.5, 0.25], ["F", "16k", 0.1436, 0.3125, 0.6255]]}}, "values": {"formation_energy_eV_per_atom": -2.77, "energy_above_hull_meV_per_atom": 16, "cohesive_energy_eV_per_atom": 4.26, "band_gap_eV": 0.68, "gap_is_direct": false, "least_direct_gap_eV": 0.72, "density_g_per_cm3": 4.68, "volume_Å3_per_atom": 13.91, "magnetic_order": "ferromagnetic", "kind_of_order_is_decided_in_this_method": true, "net_moment_μB_per_formula_unit": 8.0, "dimensions_of_bonding": 3, "is_polar": false, "nearest_neighbours_Å": {"Cu–F": 1.88, "Eu–F": 2.34, "K–F": 2.62}, "neighbours": {"K": "8 F at 2.62 Å", "Eu": "8 F at 2.34 Å [EuF₈ square antiprism]", "Cu": "4 F at 1.88 Å [CuF₄ square]", "F": "1 Cu at 1.88 Å, 1 Eu at 2.34 Å and 1 K at 2.62 Å"}, "shortest_distances_of_other_pairs_Å": {"K–Cu": 3.84, "Eu–Cu": 3.84}, "lowest_mixture_of_other_formulas": [{"formula": "KCuF3", "space_group": "I4/mcm", "share_of_atoms": 0.417, "formation_energy_eV_per_atom": -2.39, "structure_is_from": "the Materials Project"}, {"formula": "EuF3", "space_group": "P6_3cm", "share_of_atoms": 0.333, "formation_energy_eV_per_atom": -3.995, "structure_is_by_analogy": true}, {"formula": "CuF2", "space_group": "P2_1/c", "share_of_atoms": 0.25, "formation_energy_eV_per_atom": -1.833, "structure_is_from": "the Materials Project"}], "energy_above_that_mixture_meV_per_atom": 16}, "notes_on_the_results": {"notes": ["Through its 8 F, Eu shares corners with 8 Cu. Through its 4 F, Cu shares corners with 4 Eu. That count leaves out K.", "The EuF₃ in the mixture lies 3 meV per atom below a measured form, which is in space group Pnma (COD 1532444).", "Its Eu has a moment of about 6 μB, which marks it as trivalent, or nearly so. The real trivalent ion has no moment in its ground state, since its orbital moment, which is left out here, cancels its spin. r²SCAN also puts its one empty majority-spin 4f level at or just above the Fermi level, which closes any real gap or makes it far too narrow.", "The band gap is indirect, from the zone-boundary point k = (0.5, 0.5, 0) to the zone-boundary point k = (0, 0, 1). Both edges of the gap belong to the majority spin. The least direct gap within one spin lies at Γ. Here k is in the reciprocal axes of the conventional cell."]}, "run_times": {"relaxation_and_ground_state": ["r²SCAN single point, 7 runs (12 atoms, spin-polarised): from 39 s (245 k-points) to 1.8 min (5×5×5 k-mesh, light settings) on 4 vCPUs (Intel Xeon), summing to 9.0 min.", "r²SCAN single point, 9 runs (spin-polarised): from 11 s (24 atoms, 64 k-points, light settings) to 1.9 min (48 atoms, 64 k-points) on 16 vCPUs (Intel Xeon), summing to 5.5 min.", "r²SCAN relaxation (12 atoms, 5×5×5 k-mesh, spin-polarised, 6 steps): 18 s on 16 vCPUs (Intel Xeon).", "r²SCAN single point with band energies (12 atoms, 256 k-points, bands at 91 k-points, spin-polarised): 32 s on 16 vCPUs (Intel Xeon).", "r²SCAN single point with band energies (12 atoms, 256 k-points, bands at 13 k-points, spin-polarised): 58 s on 4 vCPUs (Intel Xeon).", "Together these used 2.4 vCPU-hours."]}}